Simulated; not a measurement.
{"formula": "NaTlMg2Cl8", "space_group": "P2/m", "property": "refractive index and optical absorption", "method": {"name": "r²SCAN by independent particles, moved to HSE06's gap, without excitons, local fields, phonons or spin–orbit coupling", "program": "dft", "known_error": "In our tests on 54 crystals with direct gaps over 1.2 eV, it missed the refractive index measured below the gap by 3% on average, while Abbe numbers were about a quarter too high, and absorption near the edge was often only half the measured."}, "notes": ["If p, d or f levels of Tl form a band edge, spin–orbit coupling mixes them, which can brighten a weak or forbidden transition, though not one that parity forbids, and can shrink the spread between polarisations.", "The onsets share the error of HSE06's gap. In our tests on 150 semiconductors to which it gave 1 to 4 eV, HSE06 missed the measured gap by 0.3 eV on average, and was up to about 1 eV too narrow in ionic ones.", "The remaining notes are on the crystal's structure and ground state.", "The gap of a halide in r²SCAN is typically 25 to 35% too narrow, by our tests."], "values": {"refractive_index_at_long_wavelengths": 1.85, "electronic_permittivity": 3.43, "refractive_index_at_589_nm": 1.93, "refractive_index_at_589_nm_by_polarisation": {"at 30° from c": 1.88, "along b": 1.95, "at 31° from a": 1.96}, "birefringence_at_long_wavelengths": 0.066, "birefringence_at_589_nm": 0.088, "abbe_number": 12, "onset_of_direct_absorption_at_1_per_μm_eV": 3.03, "onset_above_band_gap_eV": 0.13, "onset_of_direct_absorption_at_10_per_μm_eV": 3.25, "direct_absorption_at_589_nm_per_μm": 0, "efficiency_of_an_ideal_solar_cell_0.5_μm_thick_by_direct_absorption_percent": 4.0}, "structure": {"cell": {"a": 5.963, "b": 7.612, "c": 6.297, "beta": 90.78}, "sites": [["Na", "1a", 0, 0, 0], ["Tl", "1b", 0, 0.5, 0], ["Mg", "2l", 0.5, 0.2431, 0.5], ["Cl", "2m", 0.2839, 0, 0.6554], ["Cl", "2n", 0.2735, 0.5, 0.6511], ["Cl", "4o", 0.2462, 0.2591, 0.1685]], "relaxed_in": "r²SCAN", "starting_structure": "a calculated one from the Alexandria database"}, "ground_state": {"method": "r²SCAN", "program": "dft", "energy_above_hull_meV_per_atom": 45, "magnetic_order": "none"}, "notes_on_the_results": {"notes": ["Every transition is moved up by 0.79 eV, which makes the least direct gap 3.01 eV, as in HSE06. The band gap in HSE06 is 2.90 eV, and without phonons nothing is absorbed between the two.", "The transition across r²SCAN's least direct gap, at Γ, is weak: its Kane energy 2|p|²/m is 0.58 eV, as a mean over polarisations. That is summed over the 2 transitions within about 0.03 eV of the lowest. The first transition at that point whose mean Kane energy is 1 eV or more lies 0.51 eV higher.", "Some polarisation reaches 1 per μm at 3.01 eV, and at 3.18 eV all of them do, a spread of 0.18 eV. The first polarisation lies at 4° from a and the last along b, 90° apart.", "Up to 10 eV, the mean ε₂, smoothed by 0.1 eV, has peaks of 1.8 at 3.6 eV, 1.6 at 5.3 eV, 1.8 at 6.1 eV and 3.7 at 9.3 eV.", "Sunlight (AM1.5G) offers 2.4 mA/cm² above the band gap of 2.90 eV, of which a film 500 nm thick on a mirror, with no reflection at its front, absorbs 1.7 by direct transitions. With only the radiative loss of a perfect absorber with that gap, a film's efficiency would be 4.0%."]}, "run_times": {"this_property": ["HSE06 single point with band energies (12 atoms, 36 k-points, bands at 9 k-points): 24 s on 16 vCPUs (Intel Xeon).", "r²SCAN single point with independent-particle optics (12 atoms, 60 k-points, 102 bands, k·p interpolation between the k-points): 79 s on 4 vCPUs (Intel Xeon).", "r²SCAN single point with independent-particle optics (12 atoms, 60 k-points, 1 k-point for the optics, 21 empty bands): 25 s on 4 vCPUs (Intel Xeon).", "Together these used 13 vCPU-minutes."]}}